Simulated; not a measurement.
{"formula": "BaSr2SnCl8", "space_group": "Pmmm", "property": "Bader charges", "method": {"name": "r²SCAN+rVV10, with Bader's analysis of the density", "program": "our DFT code", "known_error": "In our tests on over 100 crystals, our DFT code's and VASP's mean charges of an element differed by 0.01 e in the median, and by about 0.3 e at most, in perchlorates, where our DFT code's match a calculation with all the electrons."}, "notes": ["Sites are numbered by element in the order of the structure's list, and are given only where an element's atoms differ by 0.05 e or more.", "A Bader charge is not an oxidation state: in a salt it's usually smaller, and in an alloy it also counts how the atoms share the space.", "Our own script averages the atoms' charges, and gives any maximum of the density on a bond between two like atoms of a non-metal or metalloid to those atoms.", "The values leave out spin–orbit coupling.", "The remaining notes are on the crystal's structure and ground state.", "The gap of a halide in r²SCAN+rVV10 is typically 25 to 35% too narrow, by our tests."], "values": {"mean_charges_e": {"Ba": 1.61, "Sr": 1.65, "Sn": 1.4, "Cl": -0.79}, "charges_of_unlike_sites_e": {"Cl1": -0.82, "Cl2": -0.77, "Cl3": -0.79}, "mean_basin_volumes_Å3": {"Ba": 25.7, "Sr": 18.8, "Sn": 22.2, "Cl": 31.3}}, "structure": {"cell": {"a": 4.986, "b": 7.024, "c": 9.854}, "sites": [["Ba", "1a", 0, 0, 0], ["Sr", "2t", 0.5, 0.5, 0.2565], ["Sn", "1c", 0, 0, 0.5], ["Cl", "2o", 0.5, 0.2621, 0], ["Cl", "2p", 0.5, 0.2441, 0.5], ["Cl", "4u", 0, 0.255, 0.2604]], "relaxed_in": "r²SCAN+rVV10", "starting_structure": "a calculated one from the Alexandria database"}, "ground_state": {"method": "r²SCAN+rVV10", "program": "our DFT code", "energy_above_hull_meV_per_atom": 35, "magnetic_order": "none"}, "notes_on_the_results": {"notes": ["The basins leave out 3% of the cell, where the density is under 0.001 electrons per bohr³.", "The remaining notes are on the crystal's structure and ground state.", "The crystal's relaxation began in space group P2/m with 12 atoms in the primitive cell, and ended within 0.03 Å of the higher symmetry of space group Pmmm."]}, "run_times": {"this_property": ["Our DFT code, r²SCAN+rVV10 single point with Bader charges (12 atoms, 108 k-points): 12 s on 16 vCPUs (Intel Xeon)."]}}